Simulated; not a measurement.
{"formula": "Er2Te5O13", "space_group": "P-1", "property": "electric field gradients and quadrupole couplings", "method": {"name": "r²SCAN+rVV10", "program": "our DFT code", "known_error": "In our tests on 74 crystals, 83 quadrupole couplings of various elements lay typically 10% from the measured ones, and within 25% four times in five, though small ones can be far off."}, "notes": ["The gradients are for atoms at rest. Vzz is the tensor's principal value of largest size. A coupling is the size of eQVzz/h, for the isotope's tabulated quadrupole moment Q (Stone, IAEA, INDC(NDS)-0833, 2021). A site's number counts its element's sites in the structure's order.", "Spin–orbit coupling is left out, which can move the gradients at and beside Te. In our tests it moved some heavy elements' by next to nothing, and Bi's in Bi₂Se₃ by over half.", "Any hyperfine field from the 4f moments of Er is left out.", "The remaining notes are on the crystal's structure and ground state.", "Er is calculated as trivalent, with its 4f electrons held in the core, so their moment and levels are left out. Its PAW file is pslibrary's, regenerated with an added f projector that was set by agreement with VASP.", "The gap in r²SCAN+rVV10 is usually too narrow, but the 4f levels that are left out, above all Pr's and Tb's, can really lie inside a wide gap, and make the real one narrower still.", "The ground state's values with spin–orbit coupling are our DFT code's without it, plus the changes that VASP finds in r²SCAN, since our DFT code can't add it with our PAW files that hold 4f electrons in the core."], "values": {"sites": {"Er1": {"Vzz_1e21_V_per_m2": null}, "Er2": {"Vzz_1e21_V_per_m2": null}, "Te1": {"Vzz_1e21_V_per_m2": -50.3, "asymmetry": 0.43}, "Te2": {"Vzz_1e21_V_per_m2": -49.4, "asymmetry": 0.38}, "Te3": {"Vzz_1e21_V_per_m2": -49.9, "asymmetry": 0.13}, "Te4": {"Vzz_1e21_V_per_m2": -48.3, "asymmetry": 0.18}, "Te5": {"Vzz_1e21_V_per_m2": -52.6, "asymmetry": 0.37}, "O1": {"Vzz_1e21_V_per_m2": 10.5, "asymmetry": 0.02, "Vzz_axis": "towards a neighbouring Te", "isotope": "17O", "quadrupole_coupling_size_MHz": 6.52, "highest_NQR_line_MHz": 1.96}, "O2": {"Vzz_1e21_V_per_m2": 10.4, "asymmetry": 0.33, "Vzz_axis": "towards a neighbouring Te", "isotope": "17O", "quadrupole_coupling_size_MHz": 6.45, "highest_NQR_line_MHz": 1.9}, "O3": {"Vzz_1e21_V_per_m2": 8.67, "asymmetry": 0.3, "Vzz_axis": "towards a neighbouring Te", "isotope": "17O", "quadrupole_coupling_size_MHz": 5.37, "highest_NQR_line_MHz": 1.58}, "O4": {"Vzz_1e21_V_per_m2": 13.0, "asymmetry": 0.59, "Vzz_axis": "at 24° to its shortest bond (to Te)", "isotope": "17O", "quadrupole_coupling_size_MHz": 8.07, "highest_NQR_line_MHz": 2.29}, "O5": {"Vzz_1e21_V_per_m2": 10.0, "asymmetry": 0.22, "Vzz_axis": "towards a neighbouring Te", "isotope": "17O", "quadrupole_coupling_size_MHz": 6.19, "highest_NQR_line_MHz": 1.84}, "O6": {"Vzz_1e21_V_per_m2": 9.4, "asymmetry": 0.12, "Vzz_axis": "towards a neighbouring Te", "isotope": "17O", "quadrupole_coupling_size_MHz": 5.82, "highest_NQR_line_MHz": 1.74}, "O7": {"Vzz_1e21_V_per_m2": 11.1, "asymmetry": 0.19, "Vzz_axis": "towards a neighbouring Te", "isotope": "17O", "quadrupole_coupling_size_MHz": 6.84, "highest_NQR_line_MHz": 2.04}, "O8": {"Vzz_1e21_V_per_m2": 10.4, "asymmetry": 0.2, "Vzz_axis": "towards a neighbouring Te", "isotope": "17O", "quadrupole_coupling_size_MHz": 6.43, "highest_NQR_line_MHz": 1.91}, "O9": {"Vzz_1e21_V_per_m2": 11.2, "asymmetry": 0.3, "Vzz_axis": "towards a neighbouring Te", "isotope": "17O", "quadrupole_coupling_size_MHz": 6.96, "highest_NQR_line_MHz": 2.05}, "O10": {"Vzz_1e21_V_per_m2": 9.8, "asymmetry": 0.26, "Vzz_axis": "towards a neighbouring Te", "isotope": "17O", "quadrupole_coupling_size_MHz": 6.06, "highest_NQR_line_MHz": 1.8}, "O11": {"Vzz_1e21_V_per_m2": 10.4, "asymmetry": 0.38, "Vzz_axis": "at 14° to its shortest bond (to Te)", "isotope": "17O", "quadrupole_coupling_size_MHz": 6.46, "highest_NQR_line_MHz": 1.89}, "O12": {"Vzz_1e21_V_per_m2": 11.0, "asymmetry": 0.07, "Vzz_axis": "towards a neighbouring Te", "isotope": "17O", "quadrupole_coupling_size_MHz": 6.82, "highest_NQR_line_MHz": 2.04}, "O13": {"Vzz_1e21_V_per_m2": 10.6, "asymmetry": 0.36, "Vzz_axis": "at 15° to its shortest bond (to Te)", "isotope": "17O", "quadrupole_coupling_size_MHz": 6.56, "highest_NQR_line_MHz": 1.92}}}, "structure": {"cell": {"a": 6.874, "b": 8.55, "c": 10.442, "alpha": 88.67, "beta": 86.64, "gamma": 74.93}, "sites": [["Er", "2i", 0.0021, 0.2643, 0.2631], ["Er", "2i", 0.448, 0.4707, 0.32], ["Te", "2i", 0.1259, 0.3473, 0.6058], ["Te", "2i", 0.1571, 0.8056, 0.1357], ["Te", "2i", 0.2731, 0.3956, 0.9812], ["Te", "2i", 0.2916, 0.8805, 0.4705], ["Te", "2i", 0.4343, 0.9046, 0.8033], ["O", "2i", 0.0437, 0.3506, 0.0644], ["O", "2i", 0.059, 0.8197, 0.534], ["O", "2i", 0.0632, 0.0179, 0.1931], ["O", "2i", 0.0634, 0.268, 0.7804], ["O", "2i", 0.1242, 0.4907, 0.3948], ["O", "2i", 0.2355, 0.4973, 0.6843], ["O", "2i", 0.3115, 0.7345, 0.7904], ["O", "2i", 0.3335, 0.7397, 0.2692], ["O", "2i", 0.3309, 0.225, 0.2781], ["O", "2i", 0.3365, 0.5137, 0.1153], ["O", "2i", 0.3431, 0.9846, 0.624], ["O", "2i", 0.4664, 0.672, 0.4975], ["O", "2i", 0.4597, 0.1923, 0.0172]], "relaxed_in": "r²SCAN+rVV10", "starting_structure": "a measured one from the Crystallography Open Database"}, "ground_state": {"method": "r²SCAN+rVV10", "program": "our DFT code", "energy_above_hull_meV_per_atom": 5, "magnetic_order_without_4f_moments": "none"}, "notes_on_the_results": {"notes": ["In 10²¹ V/m², Vzz comes out as −13.3 (asymmetry 0.75) at Er1 and −12.4 (asymmetry 0.78) at Er2. That isn't given as a value, since the 4f electrons are frozen as a round shell, which leaves out their own gradient.", "By Löwdin's projections, O4's p orbital along the axis of Vzz holds 1.44 electrons, and the two across it 1.81 each on average; O7's p orbital along the axis of Vzz holds 1.47 electrons, and the two across it 1.78 each on average; O9's p orbital along the axis of Vzz holds 1.47 electrons, and the two across it 1.78 each on average. These counts move charge from anions to cations, so they compare only between sites with like neighbours, and to about 0.03 electron. In our tests such counts followed large changes of a gradient, but not always those of about 10%."]}, "run_times": {"this_property": ["Our DFT code, r²SCAN+rVV10 single point with electric field gradients (40 atoms, 72 k-points): 51 s on 16 vCPUs (AMD EPYC).", "Our DFT code, r²SCAN+rVV10 single point (40 atoms, 72 k-points): 74 s on 16 vCPUs (AMD EPYC).", "Together these used 33 vCPU-minutes."]}}